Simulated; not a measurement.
{"formula": "C12H12O3", "space_group": "P-1", "property": "refractive index and optical absorption", "method": {"name": "r²SCAN+rVV10 by independent particles, moved to HSE06's gap, without excitons, local fields, phonons or spin–orbit coupling", "program": "dft", "known_error": "In our tests on three crystals of molecules or rare-gas atoms the refractive index was 6 to 9% too high, partly because their relaxed cells are denser than the measured ones."}, "notes": ["Local fields, which are strong in a molecule or a molecular ion, would lower the index most along its bonds, and can halve the birefringence, though they hardly changed a carbonate's.", "The onsets rest on HSE06's gap, which is too narrow in such crystals, and leave out excitons, which lower a real edge and so take back much of that error, or reverse it. In our two tests, that gap lay 0.3 and 0.4 eV above the measured edge of absorption.", "The remaining notes are on the crystal's structure and ground state.", "In a crystal of molecules, the gap in r²SCAN+rVV10 was typically 35 to 45% narrower than by G₀W₀ in our tests."], "structure": {"cell": {"a": 7.395, "b": 8.467, "c": 8.456, "alpha": 104.87, "beta": 110.91, "gamma": 93.04}, "sites": [["C", "2i", 0.0004, 0.2513, 0.0037], ["C", "2i", 0.0336, 0.9024, 0.6505], ["C", "2i", 0.0624, 0.8899, 0.1501], ["C", "2i", 0.0834, 0.0393, 0.7986], ["C", "2i", 0.1173, 0.5326, 0.3271], ["C", "2i", 0.1623, 0.1646, 0.4481], ["C", "2i", 0.1883, 0.3306, 0.0813], ["C", "2i", 0.2438, 0.4884, 0.2221], ["C", "2i", 0.2594, 0.9607, 0.251], ["C", "2i", 0.3093, 0.0971, 0.3989], ["C", "2i", 0.3352, 0.2722, 0.0012], ["C", "2i", 0.4627, 0.728, 0.8655], ["H", "2i", -0.0035, 0.5896, 0.2568], ["H", "2i", 0.1087, 0.7005, 0.9472], ["H", "2i", 0.0541, 0.4252, 0.3495], ["H", "2i", 0.1491, 0.8541, 0.6118], ["H", "2i", 0.2022, 0.2684, 0.5667], ["H", "2i", 0.2074, 0.6227, 0.4533], ["H", "2i", 0.3726, 0.906, 0.2129], ["H", "2i", 0.3787, 0.7929, 0.937], ["H", "2i", 0.3871, 0.6029, 0.7895], ["H", "2i", 0.4612, 0.1513, 0.4787], ["H", "2i", 0.4565, 0.374, 0.868], ["H", "2i", 0.4772, 0.7968, 0.7769], ["O", "2i", 0.2751, 0.0979, 0.8963], ["O", "2i", 0.3346, 0.3669, 0.8887], ["O", "2i", 0.3898, 0.5876, 0.254]], "relaxed_in": "r²SCAN+rVV10", "starting_structure": "a measured one from the Crystallography Open Database"}, "values": {"refractive_index_at_long_wavelengths": 1.83, "electronic_permittivity": 3.36, "refractive_index_at_589_nm": 1.93, "refractive_index_at_589_nm_by_polarisation": {"at 39° from c": 1.58, "at 20° from a": 1.85, "at 54° from b": 2.3}, "birefringence_at_long_wavelengths": 0.553, "birefringence_at_589_nm": 0.718, "abbe_number": 9.1, "onset_of_direct_absorption_at_1_per_μm_eV": 3.15, "onset_above_band_gap_eV": 0.13, "onset_of_direct_absorption_at_10_per_μm_eV": 3.39, "direct_absorption_at_589_nm_per_μm": 0, "efficiency_of_an_ideal_solar_cell_0.5_μm_thick_by_direct_absorption_percent": 3.0}, "ground_state": {"method": "r²SCAN+rVV10", "program": "dft", "energy_above_hull_meV_per_atom": 193, "magnetic_order": "none"}, "notes_on_the_results": {"notes": ["Every transition is moved up by 0.73 eV, which makes the least direct gap 3.10 eV, as in HSE06. The band gap in HSE06 is 3.02 eV, and without phonons nothing is absorbed between the two.", "The transition across r²SCAN+rVV10's least direct gap, at Γ, is forbidden or nearly so: its Kane energy 2|p|²/m is under 0.01 eV. The first transition at that point whose mean Kane energy is 1 eV or more lies 0.33 eV higher.", "Some polarisation reaches 1 per μm at 3.11 eV, and at 3.44 eV all of them do, a spread of 0.34 eV. The first polarisation lies at 41° from c and the last at 29° from a, 84° apart.", "Up to 10 eV, the mean ε₂, smoothed by 0.1 eV, has 5 peaks, of which the lowest in energy and the most prominent are 4.7 at 3.5 eV, 4.2 at 4.1 eV, 3.0 at 5.6 eV and 1.1 at 7.6 eV.", "Sunlight (AM1.5G) offers 1.8 mA/cm² above the band gap of 3.02 eV, of which a film 500 nm thick on a mirror, with no reflection at its front, absorbs 1.2 by direct transitions. With only the radiative loss of a perfect absorber with that gap, a film's efficiency would be 3.0%.", "The remaining notes are on the crystal's structure and ground state.", "Its volume ends 7% smaller than in the measured structure from which it began. The calculation leaves out thermal and zero-point expansion."]}, "run_times": {"this_property": ["HSE06 single point with band energies (54 atoms, 3×3×3 k-mesh, bands at 8 k-points): 34 s on 32 vCPUs (Intel Xeon).", "r²SCAN+rVV10 single point with independent-particle optics (54 atoms, 36 k-points, 199 bands, k·p interpolation between the k-points): 33 s on 16 vCPUs (Intel Xeon).", "r²SCAN+rVV10 single point with independent-particle optics (54 atoms, 36 k-points, 1 k-point for the optics, 68 empty bands): 29 s on 16 vCPUs (Intel Xeon).", "Together these used 35 vCPU-minutes."]}}